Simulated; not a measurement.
{"formula": "Ag2As2O7", "space_group": "C2/c", "property": "band gap and magnetic moments under pressure", "method": {"name": "r²SCAN, from cells of slightly less and more volume with the shape and atoms relaxed, at 0 K", "program": "dft", "known_error": "In our tests of r²SCAN on nine mostly stiff crystals without moments, the gap's dE/d ln V was on average 1.0 eV from the measured one and its dE/dP 7 meV per GPa, though a soft crystal's error per GPa can be many times that, and those tests say nothing of a magnet's slopes."}, "notes": ["The remaining notes are on the crystal's structure and ground state.", "r²SCAN can choose the wrong magnetic order, or give one to a crystal that really has none."], "caution": "Some of these results are doubtful; see the notes after them.", "structure": {"cell": {"a": 7.799, "b": 8.917, "c": 10.066, "beta": 114.62}, "sites": [["Ag", "8f", 0.2151, 0.057, 0.4909], ["As", "8f", 0.2228, 0.2553, 0.7886], ["O", "4e", 0, 0.666, 0.25], ["O", "8f", 0.1315, 0.1336, 0.0792], ["O", "8f", 0.2374, 0.0731, 0.8269], ["O", "8f", 0.2478, 0.2446, 0.3702]], "relaxed_in": "r²SCAN", "starting_structure": "a guess, made by putting other elements into another crystal's structure, and relaxing or resizing it with learned potentials"}, "values": {"gap_slope_with_pressure_meV_per_GPa": -5.3, "gap_slope_with_log_volume_eV": 0.2, "least_direct_gap_slope_with_log_volume_eV": 0.21, "log_moment_slope_with_log_volume": -0.17, "hydrostatic_bulk_modulus_GPa": 38.4}, "ground_state": {"method": "r²SCAN", "program": "dft", "energy_above_hull_meV_per_atom": 48, "band_gap_eV": 0.71, "magnetic_order": "antiferromagnetic"}, "notes_on_the_results": {"notes": ["With 2% less and more volume (steps of 0.02 in ln V), and the shape and atoms relaxed, in the same magnetic order, the pressure changes by +0.78 and −0.76 GPa, which is a bulk modulus of 38.4 GPa. Each 1% of volume changes a by 0.60%, b by −0.03% and c by 0.18%, and the angles too.", "The r²SCAN gap changes by −5 meV when squeezed and by +3 meV when stretched, so dE/d ln V is 0.20 eV and dE/dP is −5.3 meV per GPa.", "The least direct gap changes by −6 meV when squeezed and by +2 meV when stretched, so its dE/d ln V is 0.21 eV and its dE/dP is −5.4 meV per GPa. The two sides differ, so that slope is rough.", "The integral of the spin density's size, which is 0.13 μB per atom, changes by +0.42% when squeezed and by −0.28% when stretched, so d ln m/d ln V is −0.17.", "A slope of under 1 eV in the volume is within the method's error, so even its sign is unsure.", "The remaining notes are on the crystal's structure and ground state.", "Without a U, the gap in r²SCAN of a compound with moments on an open d shell can be several times too narrow."]}, "run_times": {"this_property": ["r²SCAN relaxation in a fixed cell, 9 runs (44 atoms, 60 k-points, spin-polarised): from 39 s to 2.8 min (both of those: 5 steps) on 16 vCPUs, summing to 13 min.", "r²SCAN single point with band energies, 3 runs (44 atoms, 60 k-points, spin-polarised): from 47 s (bands at 50 k-points) to 1.7 min (bands at 45 k-points) on 16 vCPUs, summing to 3.8 min.", "Together these used 4.4 vCPU-hours."]}}